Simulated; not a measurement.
{"fragment": "SiCl3", "formula": "SiCl3", "face": "ZrSi₂(021)", "about": "Part of a network of reactions for the thermal atomic layer deposition of ZrSi2 on itself. The slab was cut from the crystal at rev-vdW-DF2's lattice (a = 3.698, b = 14.789, c = 3.674 Å), and is 8.9 Å thick, with its lowest 56% of atoms held and Si outermost. In rev-vdW-DF2 it had the lowest surface energy, by only 2.8%, of 36 endings of 9 low-index faces that aren't polar, each in its smallest cell, at chemical potentials midway between those of the film's equilibria with its two neighbouring solids. In rev-vdW-DF2's tests of this slab with Cl, CO and an adatom, a finer k-mesh than the energies' moved an energy of adsorption by up to 0.02 eV (1.3%), a wider cell (where the site was the same) by 0.03 eV (2.3%), and more held layers by 0.10 eV (7.1%), where the percentages are of those energies' mean size. By rev-vdW-DF2's static energies this ending would take up more Si even at the film's Si-poor limit, so a lone fragment here binds to a face that would probably be partly covered.", "method": "Plane-wave PAW DFT. rev-vdW-DF2 made the structures and vibrations, from starts that learned potentials proposed, and r²SCAN+rVV10, optB88-vdW and RPBE are single points on those structures. optB88-vdW is close kin to rev-vdW-DF2, so their agreement shows little, and RPBE has no dispersion, so it binds large fragments too weakly. A star marks what is adsorbed. Each fragment is alone in its cell on a clean face, where a film that grows is crowded and rough. Energies are electronic, with no zero-point energy unless they say so. The slab is Zr18Si36, with its lowest 30 atoms held, in a cell of 0.92 nm² by 25 Å, with a dipole correction. Its k-mesh is 2×2 shifted for structures and 3×3 for energies, which are extrapolated from a Gaussian smearing of 0.2 eV. Each energy had a search for lower electronic states. rev-vdW-DF2's also tested for a magnet, and the other methods have spin only where it found one. Free molecules and solids were relaxed in rev-vdW-DF2 too, in cells and meshes of their own, and each method has one cutoff for them and the slab. Atoms count as bonded within 1.22 times the sum of their covalent radii plus 0.1 Å, and hollows of different stacking aren't told apart. Wavenumbers are with the slab held still, so by the reduced mass the stretch of a bond to one of its atoms is too low, by up to about half where that atom is much the lighter.", "search": "The learned potential PET-MAD relaxed 112 starts, which were made by docking it at random sites. It then tried 64 changes to the lowest. Another learned potential relaxed 144 more starts. DFT relaxed 3 of the proposed structures.", "known_errors": ["Against 9 binding energies of H, O and small molecules on Ru, Rh and Ir, derived from measurements, the mean absolute error was 0.33 eV (29% of the mean size) in rev-vdW-DF2, 0.49 (43%) in r²SCAN+rVV10, 0.33 (29%) in optB88-vdW and 0.29 (25%) in RPBE. In rev-vdW-DF2, all of them were too strong. RPBE's error is mostly that of NH₃ and two alkanes, which it binds too weakly or not at all. In rev-vdW-DF2, 7 differences between them of over 0.2 eV (0.61 on average) were 25% off, and 100% had the right sign. So rev-vdW-DF2 missed our pass mark (0.2 eV and 25%, with differences under 50% off and 85% right in sign). Trends between faces are barely tested. No measured case had a halogen, a precursor or a large ligand, or was on Mo or a compound.", "A random 75 early fragments were searched again, about three times as hard and from another seed. In rev-vdW-DF2 that found a state over 0.1 eV lower (3% of a mean formation energy) in 6 of them, by at most 0.8 eV. The larger ones among them had had about 50 to 65 starts on PET-MAD, where later ones have 112."], "first_starts_that_became_something_else_on_PET-MAD": {"SiCl2* + Cl*": 23, "SiCl* + 2 Cl*": 1}, "formation_energy_eV": {"reaction": "3 HCl(g) + SiH4(g) → SiCl3* + 3.5 H2(g)", "rev-vdW-DF2": -3.53, "r²SCAN+rVV10": -3.7, "optB88-vdW": -3.64, "RPBE": -2.37, "range": "1.33 eV, 40% of their mean size (0.17 eV without RPBE)", "signs": "agree"}, "in_rev-vdW-DF2": {"bonded": "Si to 1 Si; Cl to 1 Zr", "bonds_to_the_slab_Å": {"Si2–Si(s)": [2.31], "Cl3–Zr(s)": [2.97]}, "own_bonds_Å": {"Cl1–Si2": 2.06, "Si2–Cl3": 2.12, "Si2–Cl4": 2.06}, "bader_charge_e": -0.49, "bader_charges_e": {"Cl1": -0.73, "Si2": 1.72, "Cl3": -0.75, "Cl4": -0.73}, "work_function_eV": {"clean": 4.95, "with_it": 4.97}, "d_band_centre_of_the_bonded_atoms_when_clean_eV": 1.3, "largest_move_of_a_slab_atom_Å": 0.25, "wavenumbers_cm-1": "31 44 49 82 95 121 157 178 274 450 515 534", "poses_and_their_eV_above_it_on_the_structures_mesh": [["Si to 1 Si; Cl to 1 Zr", 0.0], ["Cl to 1 Zr (×2); Si to 2 Si", 0.25]], "structure_Å": "Cl1 0.00 0.00 2.69; Si2 -1.50 -0.99 1.68; Cl3 -3.25 0.17 1.94; Cl4 -1.82 -2.76 2.69; Si(s) -1.22 -1.18 -0.61; Zr(s) -3.56 0.39 -1.01"}, "run_times": ["a search for a fragment's poses with the learned potential PET-MAD (58 atoms): 340 s on 16 vCPUs (Intel Xeon).", "relaxations with a learned potential, and not DFT (58 atoms): 13 s on one shared H100.", "rev-vdW-DF2 relaxation of a slab, 4 runs (54 to 58 atoms): 18 to 94 s each on 16 vCPUs (AMD EPYC, Intel Xeon).", "rev-vdW-DF2 single point on a slab, with a search for lower electronic states, 3 runs (54 to 58 atoms): 11 to 118 s each on 16 vCPUs (AMD EPYC, Intel Xeon).", "r²SCAN+rVV10 single point on a slab, with a search for lower electronic states, 2 runs (54 to 58 atoms): 105 to 112 s each on 16 vCPUs (Intel Xeon).", "optB88-vdW single point on a slab, with a search for lower electronic states, 2 runs (54 to 58 atoms): 16 to 50 s each on 16 vCPUs (AMD EPYC, Intel Xeon).", "RPBE single point on a slab, with a search for lower electronic states, 2 runs (54 to 58 atoms): 13 to 16 s each on 16 vCPUs (AMD EPYC).", "rev-vdW-DF2 force constants of an adsorbate by finite differences in the DFT code (58 atoms): 162 s on 16 vCPUs (AMD EPYC)."]}